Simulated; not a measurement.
{"formula": "BaSrCu2S2F2", "space_group": "P4mm", "property": "surface energy and band edges", "of": {"face": "(1 0 2)", "terminations": ["Cu, with F at 0.13 Å and Ba at 0.50 Å beneath it as cut", "F, with Cu at 0.13 Å and Sr at 0.54 Å beneath it as cut"]}, "method": {"name": "r²SCAN on a slab", "program": "dft"}, "notes": ["The slab's two sides differ, so its energy and stress are their means, and any pair of numbers is in the order of the terminations.", "The slab is bare and stoichiometric. A learned potential (PET-OMat) chose its cut.", "The remaining notes are on the crystal's structure and ground state.", "r²SCAN puts Cu's and Ag's filled d levels too high, so such a compound's gap is typically 0.6 to 1.1 eV too narrow, and can close."], "caution": "Some of these results are doubtful; see the notes after them.", "values": {"mean_surface_energy_J_per_m2": null, "ionisation_energy_eV": null, "electron_affinity_eV": null}, "structure": {"cell": {"a": 4.012, "c": 8.879}, "sites": [["Ba", "1a", 0, 0, 0], ["Sr", "1b", 0.5, 0.5, 0.3485], ["Cu", "2c", 0.5, 0, 0.6664], ["S", "1a", 0, 0, 0.5169], ["S", "1b", 0.5, 0.5, 0.8195], ["F", "2c", 0.5, 0, 0.1887]], "relaxed_in": "r²SCAN", "starting_structure": "a calculated one from the Open Quantum Materials Database", "slab": {"atoms": 48, "thickness_A": 17.9, "surface_cell": {"a": 4.01, "b": 11.97, "gamma": 90.0}}}, "ground_state": {"method": "r²SCAN", "program": "dft", "energy_above_hull_meV_per_atom": 8, "magnetic_order": "none"}, "notes_on_the_results": {"notes": ["Those differ slightly, which adds to the error of any difference between the runs, and can by itself fail a check.", "As cut, the slab has an electric field inside, from a polar cut or from charge that passes between its sides, and it wasn't relaxed. Another termination of this face needn't have one. Such a field tilts a slab's levels, and makes its energy depend on its thickness. So its figures are unreliable, and none is given as a value.", "The cut breaks 4.2 Ba–S (3.26 Å), 4.2 Cu–S (2.41 to 2.42 Å), 4.2 Sr–S (3.21 Å), 2.1 Ba–F (2.61 Å) and 2.1 Sr–F (2.46 Å) bonds per nm², besides 4.2 Cu–Cu (2.84 Å) contacts, for the two new faces together."], "on_the_method": {"known_error": "None applies, since it gives no value."}}, "run_times": {"this_property": ["The learned potential PET-OMat, first guess at the structure, which DFT may not use (8 atoms): 7 s on 4 vCPUs (AMD EPYC).", "The learned potential PET-OMat, screening and relaxations of candidate slabs, 4 runs (at most 128 atoms): from 30 s (1 face) to 3.3 min (13 faces) on 16 vCPUs, summing to 5.3 min.", "r²SCAN single point, 10 runs: from 21 s (40 atoms, 15 k-points, cell with vacuum) to 11 min (96 atoms, 35 k-points, cell with vacuum) on 16 vCPUs (Intel Xeon), summing to 18 min.", "r²SCAN single point, 10 runs: from 13 s (8 atoms, 90 k-points) to 2.2 min (8 atoms, 1,512 k-points) on 4 vCPUs (Intel Xeon), summing to 6.2 min.", "r²SCAN relaxation in a fixed cell, 4 runs (cell with vacuum): from 21 s (24 atoms, 8 k-points, 5 steps) to 59 s (40 atoms, 18 k-points, 8 steps) on 16 vCPUs (Intel Xeon), summing to 2.6 min.", "r²SCAN single point with band energies, 2 runs (40 atoms, cell with vacuum): 53 s (21 k-points, bands at 21 k-points) and 86 s (15 k-points, bands at 26 k-points) on 16 vCPUs (Intel Xeon).", "r²SCAN single point with band energies, 2 runs (8 atoms, bands at 1 k-point): 10 s (75 k-points) and 12 s (64 k-points) on 4 vCPUs (Intel Xeon).", "HSE06 single point, 3 runs: from 14 s (8 atoms, 64 k-points) to 2.3 min (24 atoms, 8 k-points, cell with vacuum) on 16 vCPUs, summing to 3.3 min.", "r²SCAN single point, 6 runs (cell with vacuum): from 49 s (40 atoms, 15 k-points) to 7.8 min (48 atoms, 100 k-points) on 16 vCPUs (Intel Xeon), summing to 21 min.", "r²SCAN relaxation in a fixed cell, 3 runs (cell with vacuum): from 99 s (32 atoms, 9 k-points, 6 steps) to 12 min (48 atoms, 49 k-points, 6 steps) on 16 vCPUs (Intel Xeon), summing to 17 min.", "Together these used 19 vCPU-hours.", "These runs were for 6 cuts of its faces together."]}}